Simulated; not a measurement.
{"formula": "CrIr3", "space_group": "Pmmn", "property": "plasma frequency and Fermi velocity", "method": {"name": "r²SCAN", "program": "The DFT code and BoltzTraP2 26.3.1", "known_error": "In our tests on 28 metals, its plasma frequencies missed the measured ones by 13% in the median and were mostly too high, most of all in the magnets Fe and FeSn, at 1.7 and 2.6 times the measured."}, "notes": ["BoltzTraP2 interpolated the bands from 2820 irreducible k-points. The sums over the Fermi surface are at 300 K, without spin–orbit coupling. The plasma frequency is Drude's, unscreened. All electrons are taken to have one mean free path λ, which isn't calculated. Correlations that make electrons heavier are left out.", "These are the figures of the magnetic order that is given, and can change much with that order.", "The remaining notes are on the crystal's structure and ground state.", "r²SCAN puts the magnetic metals Cr, Fe and Co too low in energy beside many of their compounds, so one that has been made can seem unstable, most of all where that element is among its competing phases.", "r²SCAN can give a metal moments that are too large, or that the real one lacks, and can choose the wrong order."], "values": {"plasma_frequency_eV": 4.73, "rms_fermi_velocity_1e5_m_per_s": 3.6, "resistivity_times_mean_free_path_1e-16_ohm_m2": 8.59, "lowest_plasma_frequency_eV": 3.98, "highest_plasma_frequency_eV": 5.58, "resistivity_times_mean_free_path_along_best_axis_1e-16_ohm_m2": 6.32, "resistivity_times_mean_free_path_along_worst_axis_1e-16_ohm_m2": 11.1}, "structure": {"origin_choice": 2, "cell": {"a": 4.32, "b": 5.419, "c": 4.696}, "sites": [["Cr", "2a", 0.25, 0.25, 0.1665], ["Ir", "2b", 0.25, 0.75, 0.164], ["Ir", "4e", 0.25, 0.0012, 0.6687]], "relaxed_in": "r²SCAN", "starting_structure": "a calculated one from the Alexandria database"}, "ground_state": {"method": "r²SCAN", "program": "dft", "energy_above_hull_meV_per_atom": 66, "magnetic_order": "antiferromagnetic"}, "notes_on_the_results": {"notes": ["The plasma frequency is 5.58 eV along a, 4.50 along b and 3.98 along c, with a root mean square of 4.73. On their own k-mesh, these sums have 0.91 states per eV and atom at the Fermi level.", "The resistivity times λ is 6.32 × 10⁻¹⁶ Ω m² along a, 9.90 along b and 11.1 along c, with a harmonic mean of 8.59.", "The remaining notes are on the crystal's structure and ground state.", "The crystal lies 66 meV per atom above another structure of this formula, one from the Materials Project in space group Pm-3m."]}, "run_times": {"this_property": ["r²SCAN single point with band energies, 19 runs (16 atoms, 392 k-points, spin-polarised): from 26 s (bands at 72 k-points) to 74 s (bands at 320 k-points) on 16 vCPUs, summing to 14 min.", "BoltzTraP2, band interpolation and Boltzmann transport, 5 runs (16 atoms): from 6 s (28 bands, 72 irreducible k-points) to 61 s (28 bands, 2,820 irreducible k-points) on 4 vCPUs (Intel Xeon), summing to 94 s.", "Together these used 3.9 vCPU-hours."]}}